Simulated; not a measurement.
{"formula": "GaCr4S8", "space_group": "F-43m", "property": "electric field gradients and quadrupole couplings", "method": {"name": "r²SCAN", "program": "dft", "known_error": "In our tests on 74 crystals, none a known magnet or with a U, 83 quadrupole couplings lay typically 10% from the measured ones, but small ones can be far off, and in four salts with nearly degenerate d orbitals Fe's Mössbauer splittings were mostly 1.6 to 3 times too large."}, "notes": ["The gradients are for atoms at rest. Vzz is the tensor's principal value of largest size. A coupling is the size of eQVzz/h, for the isotope's tabulated quadrupole moment Q (Stone, IAEA, INDC(NDS)-0833, 2021). A site's number counts its element's sites in the structure's order.", "The gradients are those of the magnetic state, whose order, uneven filling of the orbitals or slight distortion can give a site a gradient or an asymmetry that the structure's symmetry forbids. Where it makes a site's atoms differ, the largest is given. An NQR line leaves out the hyperfine field of that order, which would split it.", "The remaining notes are on the crystal's structure and ground state.", "Without a U, r²SCAN can turn an insulating sulfide or selenide with moments into a metal, as r²SCAN did GaV₄S₈ in our tests, though most such metals had no gap in HSE06 either.", "r²SCAN can give a metal moments that are too large, or that the real one lacks, and can choose the wrong order."], "caution": "Some of these results are doubtful; see the notes after them.", "values": {"sites": {"Ga": {"Vzz_1e21_V_per_m2": 0.0}, "Cr": {"Vzz_1e21_V_per_m2": -0.3, "asymmetry": 0.0, "isotope": "53Cr", "quadrupole_coupling_size_MHz": 1.09, "highest_NQR_line_MHz": 0.544}, "S1": {"Vzz_1e21_V_per_m2": 7.42, "asymmetry": 0.0, "Vzz_axis": "along ⟨111⟩ (towards a neighbouring Ga)", "isotope": "33S", "quadrupole_coupling_size_MHz": 12.5, "highest_NQR_line_MHz": 6.23}, "S2": {"Vzz_1e21_V_per_m2": -3.12, "asymmetry": 0.0, "Vzz_axis": "along ⟨111⟩", "isotope": "33S", "quadrupole_coupling_size_MHz": 5.23, "highest_NQR_line_MHz": 2.61}}}, "structure": {"cell": {"a": 9.879}, "sites": [["Ga", "4a", 0, 0, 0], ["Cr", "16e", 0.3825, 0.3825, 0.3825], ["S", "16e", 0.134, 0.134, 0.134], ["S", "16e", 0.6189, 0.6189, 0.6189]], "relaxed_in": "r²SCAN", "starting_structure": "a calculated one from the Materials Project"}, "ground_state": {"method": "r²SCAN", "program": "dft", "energy_above_hull_meV_per_atom": 13, "magnetic_order": "ferromagnetic"}, "notes_on_the_results": {"notes": ["By Löwdin's projections, S1's p orbital along the axis of Vzz holds 1.43 electrons, and the two across it 1.62 each on average; S2's p orbital along the axis of Vzz holds 1.58 electrons, and the two across it 1.49 each on average. These counts move charge from anions to cations, so they compare only between sites with like neighbours, and to about 0.03 electron. In our tests an imbalance of under 0.2 electron followed the gradient poorly.", "At Cr, a coarser mesh of k-points may change the gradient by up to a quarter, or by 0.04 × 10²¹ V/m² where it is small.", "The remaining notes are on the crystal's structure and ground state.", "The ground state's Fermi level lies less than 0.1 eV below a gap of about 0.5 eV, with 1 hole between them for every 13 atoms."]}, "run_times": {"this_property": ["r²SCAN single point with electric field gradients (13 atoms, 9×9×9 k-mesh, spin-polarised): 30 s on 16 vCPUs (AMD EPYC).", "r²SCAN single point with electric field gradients (13 atoms, 7×7×7 k-mesh, spin-polarised): 53 s on 4 vCPUs (AMD EPYC).", "r²SCAN single point (13 atoms, 8×8×8 k-mesh, spin-polarised): 28 s on 16 vCPUs (AMD EPYC).", "Together these used 19 vCPU-minutes."]}}